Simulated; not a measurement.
{"formula": "TiMnGa5", "space_group": "P4/mmm", "property": "electric field gradients and quadrupole couplings", "method": {"name": "r²SCAN", "program": "dft", "known_error": "In our tests on 74 crystals, none a known magnet or with a U, 83 quadrupole couplings lay typically 10% from the measured ones, but small ones can be far off, and in four salts with nearly degenerate d orbitals Fe's Mössbauer splittings were mostly 1.6 to 3 times too large."}, "notes": ["The gradients are for atoms at rest. Vzz is the tensor's principal value of largest size. A coupling is the size of eQVzz/h, for the isotope's tabulated quadrupole moment Q (Stone, IAEA, INDC(NDS)-0833, 2021). A site's number counts its element's sites in the structure's order.", "The gradients are those of the magnetic state, whose order, uneven filling of the orbitals or slight distortion can give a site a gradient or an asymmetry that the structure's symmetry forbids. Where it makes a site's atoms differ, the largest is given. An NQR line leaves out the hyperfine field of that order, which would split it.", "The remaining notes are on the crystal's structure and ground state.", "r²SCAN can give a metal moments that are too large, or that the real one lacks, and can choose the wrong order."], "caution": "Some of these results are doubtful; see the notes after them.", "values": {"sites": {"Ti": {"Vzz_1e21_V_per_m2": -0.38, "asymmetry": 0.0, "isotope": "49Ti", "quadrupole_coupling_size_MHz": 2.28, "highest_NQR_line_MHz": 0.488}, "Mn": {"Vzz_1e21_V_per_m2": -0.91, "asymmetry": 0.0, "isotope": "55Mn", "quadrupole_coupling_size_MHz": 7.24, "highest_NQR_line_MHz": 2.17}, "Ga1": {"Vzz_1e21_V_per_m2": 5.68, "asymmetry": 0.0, "Vzz_axis": "along c", "isotope": "69Ga", "quadrupole_coupling_size_MHz": 23.5, "highest_NQR_line_MHz": 11.7}, "Ga2": {"Vzz_1e21_V_per_m2": 8.89, "asymmetry": 0.47, "Vzz_axis": "at right angles to c", "isotope": "69Ga", "quadrupole_coupling_size_MHz": 36.8, "highest_NQR_line_MHz": 19.1}}}, "structure": {"cell": {"a": 3.977, "c": 6.928}, "sites": [["Ti", "1a", 0, 0, 0], ["Mn", "1b", 0, 0, 0.5], ["Ga", "1c", 0.5, 0.5, 0], ["Ga", "4i", 0, 0.5, 0.2848]], "relaxed_in": "r²SCAN", "starting_structure": "a calculated one from the Alexandria database"}, "ground_state": {"method": "r²SCAN", "program": "dft", "energy_above_hull_meV_per_atom": 63, "magnetic_order": "antiferromagnetic", "kind_of_order_is_decided_in_this_method": false}, "notes_on_the_results": {"notes": ["By Löwdin's projections, Ga1's p orbital along the axis of Vzz holds 0.65 electrons, and the two across it 0.78 each on average; Ga2's p orbital along the axis of Vzz holds 0.60 electrons, and the two across it 0.80 each on average. These counts move charge from anions to cations, so they compare only between sites with like neighbours, and to about 0.03 electron. In our tests an imbalance of under 0.2 electron followed the gradient poorly.", "At Ti and Mn, a coarser mesh of k-points may change the gradient by up to a quarter, or by 0.04 × 10²¹ V/m² where it is small.", "The remaining notes are on the crystal's structure and ground state.", "The magnetic order is undecided, since the lowest states are too close to rank with confidence."]}, "run_times": {"this_property": ["r²SCAN single point with electric field gradients, 2 runs (14 atoms, spin-polarised): 24 s (392 k-points) and 28 s (864 k-points) on 16 vCPUs.", "r²SCAN single point (14 atoms, 392 k-points, spin-polarised): 33 s on 16 vCPUs (AMD EPYC).", "Together these used 23 vCPU-minutes."]}}